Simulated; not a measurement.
{"formula": "C12H12Br2N2Zn", "space_group": "P-1", "property": "Bader charges", "method": {"name": "r²SCAN+rVV10, with Bader's analysis of the density", "program": "our DFT code", "known_error": "In our tests on over 100 crystals, our DFT code's and VASP's mean charges of an element differed by 0.01 e in the median, and by about 0.3 e at most, in perchlorates, where our DFT code's match a calculation with all the electrons."}, "notes": ["Sites are numbered by element in the order of the structure's list, and are given only where an element's atoms differ by 0.05 e or more.", "A Bader charge is not an oxidation state: in a salt it's usually smaller, and in an alloy it also counts how the atoms share the space.", "Our own script averages the atoms' charges, and gives any maximum of the density on a bond between two like atoms of a non-metal or metalloid to those atoms.", "The remaining notes are on the crystal's structure and ground state.", "The gap in r²SCAN+rVV10 is typically 20 to 30% too narrow, by our tests."], "values": {"mean_charges_e": {"N": -1.37, "H": 0.07, "Zn": 1.12, "C": 0.17, "Br": -0.64}, "charges_of_unlike_sites_e": {"H1": 0.09, "H2": 0.08, "H3": 0.08, "H4": 0.04, "H5": 0.09, "H6": 0.12, "H7": 0.04, "H8": 0.09, "H9": 0.07, "H10": 0.03, "H11": 0.09, "H12": 0.06, "C1": 0.54, "C2": -0.01, "C3": -0.01, "C4": 0.53, "C5": -0.02, "C6": 0.02, "C7": 0.51, "C8": -0.02, "C9": -0.03, "C10": -0.01, "C11": 0.51, "C12": 0.01}, "mean_basin_volumes_Å3": {"N": 13.9, "H": 6.6, "Zn": 12.6, "C": 10.5, "Br": 40.0}}, "structure": {"cell": {"a": 5.506, "b": 8.812, "c": 13.839, "alpha": 89.63, "beta": 97.52, "gamma": 94.5}, "sites": [["N", "2i", 0.1389, 0.3176, 0.1668], ["N", "2i", 0.2352, 0.6161, 0.3183], ["H", "2i", -0.0036, 0.461, 0.3784], ["H", "2i", -0.0004, 0.79, 0.7172], ["H", "2i", 0.0643, 0.7341, 0.0705], ["H", "2i", 0.1406, 0.9425, 0.5937], ["H", "2i", 0.2089, 0.3442, 0.5414], ["H", "2i", 0.251, 0.4148, 0.0421], ["H", "2i", 0.2607, 0.079, 0.5155], ["H", "2i", 0.2761, 0.9961, 0.3421], ["H", "2i", 0.3242, 0.9475, 0.8183], ["H", "2i", 0.3183, 0.0049, 0.0747], ["H", "2i", 0.4576, 0.7853, 0.2638], ["H", "2i", 0.5183, 0.8614, 0.068], ["Zn", "2i", 0.3924, 0.4498, 0.2549], ["C", "2i", 0.0199, 0.7818, 0.796], ["C", "2i", 0.0161, 0.8432, 0.4069], ["C", "2i", 0.0611, 0.3098, 0.5836], ["C", "2i", 0.053, 0.5808, 0.3717], ["C", "2i", 0.0566, 0.7511, 0.9925], ["C", "2i", 0.0921, 0.034, 0.5427], ["C", "2i", 0.1195, 0.3329, 0.0695], ["C", "2i", 0.2015, 0.8699, 0.8536], ["C", "2i", 0.2061, 0.8788, 0.3508], ["C", "2i", 0.2231, 0.8557, 0.9547], ["C", "2i", 0.3096, 0.7633, 0.3079], ["C", "2i", 0.4141, 0.9444, 0.0238], ["Br", "2i", 0.3413, 0.4258, 0.8462], ["Br", "2i", 0.4722, 0.7116, 0.614]], "relaxed_in": "r²SCAN+rVV10", "starting_structure": "a measured one from the Crystallography Open Database"}, "ground_state": {"method": "r²SCAN+rVV10", "program": "our DFT code", "energy_above_hull_meV_per_atom": 161, "magnetic_order": "none"}, "run_times": {"this_property": ["Our DFT code, r²SCAN+rVV10 single point with Bader charges (58 atoms, 60 k-points): 38 s on 16 vCPUs (AMD EPYC)."]}}